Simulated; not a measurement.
{"formula": "Fr2AuO2", "space_group": "I4/mmm", "property": "electric field gradients and quadrupole couplings", "method": {"name": "r²SCAN+rVV10", "program": "dft", "known_error": "These runs use the DFT code's usual PAW data, as the ground state did."}, "notes": ["The gradients are for atoms at rest. Vzz is the tensor's principal value of largest size. A coupling is the size of eQVzz/h, for the isotope's tabulated quadrupole moment Q (Stone, IAEA, INDC(NDS)-0833, 2021).", "Spin–orbit coupling is left out, which can move the gradients at and beside Au. In our tests it moved some heavy elements' by next to nothing, and Bi's in Bi₂Se₃ by over half.", "We haven't compared a gradient at Fr with measurement, so the known error doesn't cover it.", "The gradients are those of the magnetic state, whose order, uneven filling of the orbitals or slight distortion can give a site a gradient or an asymmetry that the structure's symmetry forbids. Where it makes a site's atoms differ, the largest is given. An NQR line leaves out the hyperfine field of that order, which would split it.", "The remaining notes are on the crystal's structure and ground state.", "Nearly all the compounds of Fr from which the hull is built are copies of like elements' compounds, so a missing competing phase is likelier than usual.", "Without a U, r²SCAN+rVV10 can turn an insulating oxide or halide with moments into a metal.", "r²SCAN+rVV10 can give a metal moments that are too large, or that the real one lacks, and can choose the wrong order."], "caution": "Some of these results are doubtful; see the notes after them.", "structure": {"cell": {"a": 4.432, "c": 14.309}, "sites": [["Fr", "4e", 0, 0, 0.3474], ["Au", "2a", 0, 0, 0], ["O", "4e", 0, 0, 0.1339]], "relaxed_in": "r²SCAN+rVV10", "starting_structure": "a guess, made by putting other elements into another crystal's structure, with its cell estimated from like compounds, by learned potentials and a fit to DFT's volumes"}, "values": {"sites": {"Fr": {"Vzz_1e21_V_per_m2": 14.1, "asymmetry": 0.04}, "Au": {"Vzz_1e21_V_per_m2": -61.9, "asymmetry": 0.51, "Vzz_axis": "along c (towards a neighbouring O)", "isotope": "197Au", "quadrupole_coupling_size_MHz": 819, "highest_NQR_line_MHz": 427}, "O": {"Vzz_1e21_V_per_m2": -9.42, "asymmetry": 0.02, "isotope": "17O", "quadrupole_coupling_size_MHz": 5.83, "highest_NQR_line_MHz": 1.75}}}, "ground_state": {"method": "r²SCAN+rVV10", "program": "dft", "energy_above_hull_meV_per_atom": 6, "magnetic_order": "ferromagnetic", "kind_of_order_is_decided_in_this_method": false}, "notes_on_the_results": {"notes": ["By Löwdin's projections in the DFT code, Au's d orbitals hold 9.30 electrons, and dxy + dx²−y² − (dxz + dyz)/2 − dz² is +0.56, with z along the axis of Vzz. These counts move charge from anions to cations, so they compare only between sites with like neighbours, and to about 0.03 electron. A positive imbalance makes Vzz more positive, but uneven p orbitals, which aren't counted, often outweigh it.", "The gradient at Au is less sure than the known error says. Those of linear gold(I) were 11 to 38% too small, and those of square-planar gold(III) up to 1.9 mm/s off, most of all where the measured one is near zero.", "At Fr and O, a coarser mesh of k-points may change the gradient by up to a quarter, or by 0.04 × 10²¹ V/m² where it is small.", "The remaining notes are on the crystal's structure and ground state.", "A distortion to a lower symmetry strains the crystal by up to 1.6%, which is averaged out in the structure that is given."]}, "run_times": {"this_property": ["r²SCAN+rVV10 single point with electric field gradients (5 atoms, 3,087 k-points, spin-polarised): 54 s on 16 vCPUs (Intel Xeon).", "r²SCAN+rVV10 single point with electric field gradients on a coarser k-mesh as a check (5 atoms, 1,536 k-points, spin-polarised): 6.3 min on 4 vCPUs (Intel Xeon).", "r²SCAN+rVV10 single point (5 atoms, 720 k-points, spin-polarised): 24 s on 16 vCPUs (Intel Xeon).", "Together these used 46 vCPU-minutes."]}}